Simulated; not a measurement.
{"property": "capture of carriers at a defect's level", "host": "β-Si₃N₄", "formula": "Si3N4", "space_group": "P6_3/m", "defect": "a vacancy of Si next to an interstitial O", "symbol": "v_Si–O_i", "level": "(0/-1)", "method": "Every value is calculated by DFT, and not measured, in our plane-wave PAW DFT code. Each is under its method's name: the screened hybrid HSE06; DD-r²SCAN, which is r²SCAN with a share of 1/ε∞ = 0.248 of unscreened exact exchange; the middle-range hybrid HISS; or plain r²SCAN, whose gap is too narrow. The cell has 168 sites, on r²SCAN's lattice, with one mean-value k-point and smooth cutoffs centred on 510 eV (HSE06 and HISS) and 540 eV (DD-r²SCAN and r²SCAN). Each charge's start came from a search of many sites, shapes and spins in r²SCAN and HSE06, on an earlier build. HSE06 relaxed those starts. To find two states that a downhill path joins, one charge's structure is then given the other charge and relaxed. Each method relaxed both states at those spins, and followed each along the line through the minima, with closed shells kept unpolarised. Lower electronic states were searched for at both minima's structures, and not at the other points. The points take a looser SCF tolerance than the default, which moved a test's energy by under 0.2 meV. Where the carrier leaves its orbital on the defect, the difference of the two curves is extended as a straight line. Levels have Kumagai and Oba's correction (Phys. Rev. B 89, 195205), and count from that method's own band edges. The ions beyond the cell are added, as a second vibration that a point charge displaces, to the relaxation energies, Huang–Rhys factors, light, barriers and cross-sections. Cross-sections follow Alkauskas, Yan and Van de Walle (Phys. Rev. B 90, 075202), on each method's anharmonic curves. All take HSE06's electron–phonon coupling with the bands within 26 meV of the edge, uncorrected for the cell's charge, and a point charge's Sommerfeld factor at HSE06's harmonic mean mass. That analysis is by our own code. There is no spin–orbit coupling, dispersion term, vibrational entropy or narrowing of the gap by vibrations.", "lab_check": {"result": "This kind missed most of the marks that were set before it was compared with measurements. Only its levels passed. The figures are HSE06's, mostly for Si, Ge and GaN, and no gate oxide or silicon nitride was checked.", "levels": "Passed in HSE06 and DD-r²SCAN, and missed in the other two. 55 of 57 were found, and missed by 0.13 eV on average (10% of the gap), and by up to 0.67. DD-r²SCAN's missed by 0.13, HISS's by 0.18 and r²SCAN's by 0.28. Differences within a host missed by 0.14 eV, which is 90% of their mean size, though those over 0.2 eV had the right sign in 93% of pairs. The only three in oxides (Ga₂O₃ and ZnO) were all about 0.4 eV too shallow (34 to 71% of their depth). HSE06's gaps of GaN and AlN are 8% too narrow, and the other hybrids' 5 to 16% too wide. Oxides' gaps may be further off.", "relaxation_energies": "Missed. 20 were too large by 0.17 eV on average (53% of the measured mean), as an offset and not a factor, and the other hybrids' were larger still. In GaN about 0.07 eV of that comes from how the measured ones are defined. Changes within a host were good to 28%, and those over 0.1 eV had the right sign in 96% of pairs. Ten phonon energies were 37% too low, largely as they leave out the ions beyond the cell.", "light": "Missed. All 16 energies were too low, by 0.45 eV on average (17%; DD-r²SCAN's missed by 12% and HISS's by 11%) and by up to 1.3 in ZnO, though changes over 0.2 eV within a host all had the right sign. Ten widths in GaN were within 11% on average, but their order was unreliable.", "cross_sections": "Missed badly. 30 of 44 got a value. The 16 that release under three times their relaxation energy were off by a median factor of 10, and by up to 10⁵. The other 14 were off by a median factor of about 6,000, and by up to 10¹⁰ or more, nearly all too low, as were all 7 at attractive centres.", "barriers": "Missed. The cross-sections' own had a value for only 11, which missed by 0.02 eV on average, or as much as their size. Of the 16 classical barriers on the curves, 8 were under 0.1 eV, and the rest were 0.12 to 2.3 eV. So a high barrier or a small cross-section here doesn't show that the real capture is slow."}, "known_error": "A random sample, of 69 levels of 25 defects, was repeated in HSE06 in a cell about twice as large, at one k-point. In gaps over 2 eV the levels moved by 0.3% of the gap on average, the relaxation energies by 1.5% of their mean and the barriers by 5% of theirs. In narrower gaps those were 1.3%, 7% and 27%, the last mostly in a few cases. Cross-sections typically moved under twofold, but at worst by over 10⁵ (in Ge). By the later, fuller set of those repeats, about one in nine distances between the minima, and one in seven Huang–Rhys factors, moved by 10% or more. Searching 26 crossings in all coordinates changed their barriers by about 20% of their mean, and lowered 5 by over 0.1 eV. In a small cell, VASP's HSE06 repeated 172 sums of the two relaxation energies to 0.3% of their mean in the wider gaps, and to 0.5% in the narrower. In one more it ended in another electronic state, and was 55% higher. A barrier that rests on an extended curve is rough. Searching 61 defects again, with three times the random moves, found a lower state at 7 of their 183 stable charges (4%).", "definitions": "Q is the mass-weighted distance along the straight line from the higher charge's minimum (x = 0) to the lower's (x = 1). A charge's relaxation energy is its energy at the other's structure above its own minimum. Its phonon energy is from the cell's curvature along Q about that minimum, and its Huang–Rhys factor counts the phonons in its relaxation. A barrier on the curves is the least classical energy at which the two states meet, with the carrier at its band's edge. Tunnelling or a crossing off the line can make a real activation energy far lower, and a repulsive centre's field adds to it. Marcus's is (released − λ)²/4λ, for the mean relaxation energy λ, where the two are within twofold. A capture is inverted if it releases more than the final charge's relaxation energy. Light's energies are vertical ones, between the level and that band's edge. They're given where they lie in the gap and both charges keep the carrier on the defect, and don't show that it glows. A width is at half height, for a Gaussian. It takes one vibration along the line for all those in the cell, and so is narrower than they would give wherever soft and stiff ones both take part. A cross-section is for direct capture by many phonons alone, into one final structure, and is the coefficient over √(3kT/m), with the density-of-states mass. It leaves out capture through excited or hydrogen-like states, other vibrations, Auger capture and light, so a real one can be far larger. The carrier is taken to be in its band, though many oxides trap holes by themselves. A host's atom between the sites, with an empty site beside it, has sometimes just swung aside by about 1 Å, with its bonds whole. A small v is a vacancy.", "notes_with_values_in_HSE06_unless_they_name_another_method": ["Some of these results are doubtful; see the notes after them."], "band_gap_eV": {"HSE06": 5.77, "DD-r²SCAN": 6.95, "HISS": 6.62, "r²SCAN": 4.99}, "level_above_valence_band_eV": {"HSE06": 1.21, "DD-r²SCAN": 1.83, "HISS": 1.75, "r²SCAN": 0.65}, "distance_between_the_minima_u½Å": {"HSE06": 0.98, "DD-r²SCAN": 0.99, "HISS": 0.99, "r²SCAN": 0.88}, "longest_move_of_an_atom_Å": {"HSE06": 0.1, "DD-r²SCAN": 0.11, "HISS": 0.11, "r²SCAN": 0.09}, "part_of_each_relaxation_energy_from_ions_beyond_the_cell_eV": 0.21, "states": [{"charge": 0, "net_spin_μB": 2, "structure_in_HSE06": "One N lies between the sites, with 1 N at 1.49 Å and 2 Si at 1.72 to 1.77 Å. One O lies between the sites, with 1 N at 1.31 Å. A 4-fold site of Si is empty, 2.76 Å from the N and 2.06 Å from the O. A 3-fold site of N is empty, 1.06 Å from the N and 3.61 Å from the O. The two empty sites are 1.73 Å apart. Those two atoms are 4.58 Å apart. Of the host's other atoms, these have drawn together: Si–N from 3.11 to 1.77 Å. Of the host's other atoms, these have drawn apart: Si–N from 1.73 to 2.58 Å.", "relaxation_is_a_rough_one_from_an_extended_curve_in": "r²SCAN", "relaxation_energy_eV": {"HSE06": 0.79, "DD-r²SCAN": 0.91, "HISS": 0.96, "r²SCAN": 0.6}, "phonon_energy_meV": {"HSE06": 73, "DD-r²SCAN": 76, "HISS": 78, "r²SCAN": 66}, "Huang_Rhys_factor": {"HSE06": 9.7, "DD-r²SCAN": 11.0, "HISS": 11.0, "r²SCAN": 7.5}}, {"charge": -1, "net_spin_μB": 1, "structure_in_HSE06": "One N lies between the sites, with 1 N at 1.49 Å and 2 Si at 1.72 to 1.77 Å. One O lies between the sites, with 1 N at 1.31 Å. A 4-fold site of Si is empty, 2.76 Å from the N and 2.08 Å from the O. A 3-fold site of N is empty, 1.06 Å from the N and 3.63 Å from the O. The two empty sites are 1.73 Å apart. Those two atoms are 4.59 Å apart. Of the host's other atoms, these have drawn together: Si–N from 3.11 to 1.76 Å. Of the host's other atoms, these have drawn apart: Si–N from 1.73 to 2.58 Å.", "relaxation_energy_eV": {"HSE06": 0.91, "DD-r²SCAN": 0.97, "HISS": 1.01, "r²SCAN": 0.77}, "phonon_energy_meV": {"HSE06": 81, "DD-r²SCAN": 84, "HISS": 86, "r²SCAN": 81}, "Huang_Rhys_factor": {"HSE06": 10.0, "DD-r²SCAN": 11.0, "HISS": 11.0, "r²SCAN": 8.5}}], "electron_capture": {"reaction": "v_Si–O_i(0) + e⁻ → v_Si–O_i(-1)", "centre": "neutral", "energy_released_eV": {"HSE06": 4.56, "DD-r²SCAN": 5.12, "HISS": 4.87, "r²SCAN": 4.34}, "barrier_rests_on_an_extended_curve_in": "HSE06, DD-r²SCAN, HISS and r²SCAN", "barrier_on_the_curves_eV": {"HSE06": "over 2.5", "DD-r²SCAN": "over 2.5", "HISS": "over 2.5", "r²SCAN": "over 2.5"}, "Marcus's_barrier_eV": {"HSE06": "over 2.5", "DD-r²SCAN": "over 2.5", "HISS": "over 2.5", "r²SCAN": "over 2.5"}, "emitted_light_eV": {"HSE06": 3.65, "DD-r²SCAN": 4.15, "HISS": 3.86, "r²SCAN": 3.57}, "its_width_at_0_K_eV": {"HSE06": 0.67, "DD-r²SCAN": 0.7, "HISS": 0.71, "r²SCAN": 0.64}, "absorbed_light_that_frees_the_carrier_eV": {"HSE06": 5.36, "DD-r²SCAN": 6.03, "HISS": 5.83}, "doubts_on_the_cross_section": "In HSE06 the capture releases over three times its relaxation energy, where one vibration gives far too little, and other routes usually take over.", "direct_multiphonon_cross_section_at_300_K_cm²": {"HSE06": "under 1e-24", "DD-r²SCAN": "under 1e-24", "HISS": "under 1e-24", "r²SCAN": "under 1e-24"}, "in_HSE06": {"coupling_eV_per_u½Å": 0.021, "coupling_taken_at": "v_Si–O_i(-1)", "Sommerfeld_factor_at_300_K": 1.0}}, "hole_capture": {"reaction": "v_Si–O_i(-1) + h⁺ → v_Si–O_i(0)", "centre": "attractive", "energy_released_eV": {"HSE06": 1.21, "DD-r²SCAN": 1.83, "HISS": 1.75, "r²SCAN": 0.65}, "barrier_rests_on_an_extended_curve_in": "HSE06, DD-r²SCAN and r²SCAN", "barrier_on_the_curves_eV": {"HSE06": 0.07, "r²SCAN": 0.0}, "Marcus's_barrier_eV": {"HSE06": 0.04, "DD-r²SCAN": 0.21, "HISS": 0.15, "r²SCAN": 0.0}, "emitted_light_eV": {"HSE06": 0.41, "DD-r²SCAN": 0.92, "HISS": 0.79}, "its_width_at_0_K_eV": {"DD-r²SCAN": 0.65}, "absorbed_light_that_frees_the_carrier_eV": {"HSE06": 2.12, "DD-r²SCAN": 2.8, "HISS": 2.76, "r²SCAN": 1.42}, "doubts_on_the_cross_section": "A value over 4.2e-14 cm² passes what s-wave scattering allows at 300 K, so it only shows that the capture is very fast.", "direct_multiphonon_cross_section_at_300_K_cm²": {"HSE06": 2.5e-13, "DD-r²SCAN": 1.6e-14, "HISS": 4.5e-14, "r²SCAN": 5.8e-13}, "its_range_among_the_hybrids_in_decades": 1.2, "in_HSE06": {"coupling_eV_per_u½Å": 0.12, "coupling_taken_at": "v_Si–O_i(0)", "Sommerfeld_factor_at_300_K": 21.0, "coefficient_at_300_K_cm³_per_s": 2.9e-06, "cross_section_cm²": {"150 K": 4.7e-13, "450 K": 1.8e-13}, "its_activation_energy_near_300_K_eV": -0.02}}, "agreement_between_methods": {"the_level_lies": {"in the gap's lower half": "HSE06, DD-r²SCAN, HISS and r²SCAN"}, "the_lower_barrier_on_the_curves_is": {"the hole's": "HSE06, DD-r²SCAN, HISS and r²SCAN"}, "the_electron's_capture_is": {"inverted": "HSE06, DD-r²SCAN, HISS and r²SCAN"}, "the_hole's_capture_is": {"inverted": "HSE06, DD-r²SCAN, HISS and r²SCAN"}, "range_of_λ_among_the_hybrids_as_percent_of_its_mean": 14}, "atoms_in_HSE06": {"orbital_that_takes_the_carrier": "By Löwdin's projections at x = 0.5 and one k-point, which can make like atoms differ, it has 69% on N5 (mostly p), and 4% on the half of the atoms that is furthest from the defect.", "bonds_and_near_distances_that_change_most_Å_from_0_to_-1": ["N5–Si4 1.724 → 1.629", "Si3–N5 1.713 → 1.626", "Si3–N9 1.741 → 1.776", "N6–Si4 1.735 → 1.770", "Si3–N7 1.736 → 1.769", "Si4–N8 1.722 → 1.755", "N5–N4 3.103 → 3.127", "N1–N5 3.851 → 3.828"], "columns": "atom | place at x = 0, in Å from the defect's middle | move to x = 1, in Å | moments at x = 0 and 1, in μB | Bader charges likewise", "nearest_atoms": ["N1 | 1.55 -1.34 -0.28 | 0.00 0.00 0.01 | 0.00 0.00 | -1.55 -1.55", "O1 | -2.01 1.29 0.84 | -0.01 0.00 0.02 | 0.52 0.51 | -0.53 -0.53", "N2 | -0.83 1.57 1.32 | -0.01 0.00 0.00 | 0.35 0.35 | -1.11 -1.11", "N3 | 2.35 -2.61 -0.28 | 0.00 0.00 0.00 | 0.00 0.00 | -1.60 -1.61", "Si1 | -0.10 -1.82 -0.29 | 0.00 0.00 -0.01 | 0.00 0.00 | 3.17 3.17", "Si2 | 2.63 0.06 -0.28 | -0.01 0.01 0.00 | 0.00 0.00 | 3.17 3.17", "N4 | -1.60 -0.89 -0.30 | -0.01 -0.01 0.00 | 0.02 0.01 | -2.34 -2.34", "N5 | -0.46 1.56 -1.82 | 0.04 0.00 0.01 | 0.71 0.00 | -1.67 -2.31", "N6 | -1.49 3.75 -0.29 | 0.01 0.01 0.00 | 0.01 0.00 | -2.38 -2.38", "Si3 | -0.45 0.55 -3.20 | -0.01 0.05 0.08 | 0.05 0.00 | 3.19 3.18", "Si4 | -0.66 3.27 -1.74 | 0.00 -0.10 0.00 | 0.05 0.00 | 3.19 3.18", "N7 | -1.85 -0.47 -3.19 | 0.01 -0.03 -0.01 | 0.03 0.00 | -2.38 -2.40", "Si5 | 2.29 2.81 -1.72 | -0.05 -0.01 -0.01 | 0.01 0.00 | 3.18 3.17", "N8 | 0.94 3.90 -1.71 | -0.02 0.02 0.00 | 0.02 0.00 | -2.38 -2.39", "N9 | -0.49 1.49 -4.67 | -0.01 0.00 0.01 | 0.00 0.00 | -2.40 -2.40"]}, "curves_in_HSE06": {"columns": "x | Q in u½Å | the cell's energy in eV above its own minimum, of v_Si–O_i(0) | of v_Si–O_i(-1). Brackets mark a point that the curve leaves out, as one charge's electrons are changing their state there or before it, and a dash one that wasn't obtained.", "points": ["-2.17 | -2.13 | 2.583 | –", "-1.56 | -1.53 | 1.387 | (3.871)", "-1.00 | -0.99 | 0.590 | 2.588", "-0.48 | -0.47 | 0.137 | 1.481", "0.00 | 0.00 | 0.000 | 0.705", "0.25 | 0.25 | 0.038 | 0.404", "0.50 | 0.49 | 0.153 | 0.183", "0.75 | 0.74 | 0.341 | 0.047", "1.00 | 0.98 | 0.588 | 0.000", "1.44 | 1.41 | (1.069) | 0.149", "1.87 | 1.83 | (1.592) | 0.612", "2.30 | 2.26 | – | 1.413", "2.74 | 2.69 | – | 2.613"]}, "host_crystal": {"primitive_cell_Å": ["0.0000 0.0000 -2.9061", "3.8027 -6.5865 0.0000", "-7.6055 0.0000 0.0000"], "supercell_matrix": [[0, 2, 1], [0, 1, -1], [-4, -1, 0]], "nearest_image_Å": 13.2, "means_over_directions_in_r²SCAN": {"optical_permittivity": 4.02, "static_permittivity": 7.75, "mean_longitudinal_optical_phonon_meV": 130}, "masses_of_one_band_and_valley_in_HSE06": {"electron": {"density_of_states": 0.71, "harmonic_mean": 0.47}, "hole": {"density_of_states": 1.0, "harmonic_mean": 0.96}}}, "notes_on_the_results": {"notes_with_values_in_HSE06_unless_they_name_another_method": ["This v_Si–O_i(0) lies 0.21 eV above the lowest that was found at that charge, and so is metastable. The level between the two charges' lowest states is at 1.42 eV from the valence band's edge.", "The search for starts, in HSE06 or r²SCAN, met a state well under its own lowest v_Si–O_i(0), at this charge or another, in which the host had rearranged further or another defect had formed. That state wasn't taken as a start.", "The search for starts, in HSE06 or r²SCAN, met a state well under its own lowest v_Si–O_i(-1), at this charge or another, in which the host had rearranged further or another defect had formed. That state wasn't taken as a start."]}, "run_times": ["HSE06 relaxation and search for lower electronic states in our DFT code, 4 runs (168 atoms): 23 to 39 s each on one H100.", "HSE06 in our DFT code: both charges' relaxations, the points of both curves, and the searches for lower electronic states (168 atoms): 179 s on one H100.", "HSE06 relaxation of the perfect supercell, and band edges in the primitive cell, in our DFT code (168 atoms): 12 s on one H200.", "HSE06 electron–phonon couplings with the band edges in our DFT code (168 atoms): 138 s on one H100.", "DD-r²SCAN in our DFT code: both charges' relaxations, the points of both curves, and the searches for lower electronic states (168 atoms): 234 s on one H100.", "DD-r²SCAN relaxation of the perfect supercell, and band edges in the primitive cell, in our DFT code (168 atoms): 16 s on one H200.", "HISS in our DFT code: both charges' relaxations, the points of both curves, and the searches for lower electronic states (168 atoms): 242 s on one H100.", "HISS relaxation of the perfect supercell, and band edges in the primitive cell, in our DFT code (168 atoms): 27 s on one H200.", "r²SCAN in our DFT code: both charges' relaxations, the points of both curves, and the searches for lower electronic states (168 atoms): 656 s on 32 vCPUs (Intel Xeon 6975P-C).", "r²SCAN relaxation of the perfect supercell, and band edges in the primitive cell, in our DFT code (168 atoms): 9 s on 32 vCPUs (AMD EPYC)."]}